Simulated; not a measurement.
{"formula": "TlMnCl3", "space_group": "Pnma", "property": "effective masses", "method": {"name": "r²SCAN+U without spin–orbit coupling or phonons, as the bare bands' conductivity masses, averaged over each edge's carriers at 300 K", "program": "The DFT code and BoltzTraP2 26.3.1"}, "notes": ["A carrier's mass is the harmonic mean over directions.", "The distance to the next band is the least at one k-point, among the states within 0.1 eV of the edge.", "Spin–orbit coupling on its heavy atoms can change the masses markedly.", "The moments are held in their order, which a real crystal may have lost at 300 K. Another order, even of nearly the same energy, can halve or double a heavy mass.", "These masses can depend strongly on the U, and with the same U two codes differed by a quarter in one of our tests. Real carriers in such a crystal may hop as small polarons, which are left out.", "Coordinates of k are in the reciprocal axes of the conventional cell.", "The remaining notes are on the crystal's structure and ground state.", "In our tests on five chlorides and bromides, the gap in r²SCAN with a U was up to 1.5 eV too narrow.", "With spin–orbit coupling a gap in r²SCAN+U is usually too narrow, so it needn't be nearer the real one than the gap without.", "r²SCAN+U can choose the wrong magnetic order, or give one to a crystal that really has none."], "caution": "Some of these results are doubtful; see the notes after them.", "structure": {"cell": {"a": 7.092, "b": 10.077, "c": 7.074}, "sites": [["Tl", "4c", 0.0303, 0.25, 0.5052], ["Mn", "4a", 0, 0, 0], ["Cl", "4c", 0.4976, 0.25, 0.4552], ["Cl", "8d", 0.2189, 0.5226, 0.2812]], "relaxed_in": "r²SCAN+U (U = 1.7 eV on Mn)", "starting_structure": "a calculated one from the Materials Project"}, "values": {"electron_mass_mₑ": 1.0, "electron_masses_by_direction_mₑ": {"along c": 0.99, "along a": 1.0, "along b": 1.0}, "electron_density_of_states_mass_mₑ": 2.4, "effective_density_of_conduction_states_at_300_K_per_cm3": 9.5e+19, "conduction_bottom_at": "zone-boundary point k = (0.5, 0, 0.5)", "distance_to_the_next_conduction_band_of_its_spin_eV": 0.0, "hole_mass_mₑ": 3.1, "hole_masses_by_direction_mₑ": {"along a": 2.7, "along c": 2.8, "along b": 3.9}, "hole_density_of_states_mass_mₑ": 4.1, "effective_density_of_valence_states_at_300_K_per_cm3": 2.1e+20, "valence_top_at": "zone-boundary point k = (0, 0.5, 0.5)", "distance_to_the_next_valence_band_of_its_spin_eV": 0.0}, "ground_state": {"method": "r²SCAN+U", "program": "dft", "energy_above_hull_meV_per_atom": 9, "magnetic_order": "antiferromagnetic"}, "notes_on_the_results": {"notes": ["Two bands of one spin meet at the conduction bottom, to within 5 meV.", "A check of the slopes at some points suggests that the interpolation makes the holes about 9% too heavy.", "The remaining notes are on the crystal's structure and ground state.", "The crystal lies 9 meV per atom above another structure of this formula, one from the Materials Project in space group Pnma too but with its atoms arranged differently."], "on_the_method": {"known_error": "We have no test on magnets or on bands as narrow as its holes', whose masses depend strongly on the functional and the U, and whose real carriers often hop as small polarons."}}, "run_times": {"this_property": ["r²SCAN+U single point with band energies, 6 runs (20 atoms, 72 k-points, spin-polarised): from 20 s (bands at 33 k-points) to 2.5 min (bands at 320 k-points) on 16 vCPUs, summing to 8.4 min.", "BoltzTraP2, band interpolation and Boltzmann transport (20 atoms, 32 bands, 557 irreducible k-points): 20 s on 4 vCPUs (AMD EPYC).", "Together these used 2.3 vCPU-hours."]}}